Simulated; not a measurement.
{"series": "Ti(CH3C(CH2)CH3)CpCl2* → TiCpCl2* + CH3C(CH2)CH3* (Cp is cyclopentadienyl, C5H5), on the clean faces of conductors", "what_changes": "the face", "about": "These values are gathered from the members' own records, and the series may have further members that aren't given here. A pair of members is compared in the methods that have both. The methods disagree on it if two put it in opposite orders, each by more than any stated margin, and it's otherwise too close to tell if one is within that margin. Signs are counted likewise. A percentage is null where the mean size is within the margin. Agreement between methods doesn't show that they're right.", "quantities": [{"quantity": "the reaction's energy, in eV", "methods_and_checks": ["Plane-wave PAW DFT. rev-vdW-DF2 made the structures and vibrations, from starts that learned potentials proposed, and r²SCAN+rVV10, optB88-vdW and RPBE are single points on those structures. optB88-vdW is close kin to rev-vdW-DF2, so their agreement shows little, and RPBE has no dispersion, so it binds large fragments too weakly. A star marks what is adsorbed. Each fragment is alone in its cell on a clean face, where a film that grows is crowded and rough. Energies are electronic, with no zero-point energy unless they say so. Against 9 binding energies of H, O and small molecules on Ru, Rh and Ir, derived from measurements, the mean absolute error was 0.33 eV (29% of the mean size) in rev-vdW-DF2, 0.49 (43%) in r²SCAN+rVV10, 0.33 (29%) in optB88-vdW and 0.29 (25%) in RPBE. In rev-vdW-DF2, all of them were too strong. RPBE's error is mostly that of NH₃ and two alkanes, which it binds too weakly or not at all. In rev-vdW-DF2, 7 differences between them of over 0.2 eV (0.61 on average) were 25% off, and 100% had the right sign. So rev-vdW-DF2 missed our pass mark (0.2 eV and 25%, with differences under 50% off and 85% right in sign). Trends between faces are barely tested. No measured case had a halogen, a precursor or a large ligand, or was on Mo or a compound. In all 26 whole reactions that were checked against tabulated enthalpies (of metal halides, carbonyls and RuO₄), all four methods put the way from the gaseous precursor to the film too far uphill, by a mean 1.6 to 1.9 eV a molecule (47% to 57% of the mean size). Their spread doesn't show this error, and how it's shared among the steps is unknown."], "members": [{"member": "Al₃Ti(110)", "note": "TiCpCl2* has a moment in r²SCAN+rVV10 that differs from rev-vdW-DF2's by over 2 μB, so that energy may include the slab's own magnetism.", "rev-vdW-DF2": -0.9, "r²SCAN+rVV10": -1.14, "optB88-vdW": -0.9, "RPBE": -1.51}, {"member": "γ-TiAl(110)", "note": "TiCpCl2* has a moment, but r²SCAN+rVV10 would make the whole slab a magnet. So that method ran without spin, and its energy includes rev-vdW-DF2's change with spin, of -0.02 eV. TiCpCl2* has a moment in RPBE that differs from rev-vdW-DF2's by over 2 μB, so that energy may include the slab's own magnetism.", "rev-vdW-DF2": -1.04, "r²SCAN+rVV10": -1.0, "optB88-vdW": -0.95, "RPBE": -1.0}], "agreement": {"margin": 0.05, "all methods but RPBE": {"on_each_member's_sign": {"agree": 2, "disagree": 0}, "on_each_pair's_order": {"agree": 0, "disagree": 1}}, "all methods": {"on_each_member's_sign": {"agree": 2, "disagree": 0}, "on_each_pair's_order": {"agree": 0, "disagree": 1}}, "r²SCAN+rVV10 against rev-vdW-DF2": {"on_each_member's_sign": {"agree": 2, "disagree": 0}, "on_each_pair's_order": {"agree": 0, "disagree": 1}, "mean_difference": -0.1, "mean_absolute_difference_as_percent_of_the_mean_size": 14.4, "mean_absolute_difference_in_changes_between_members_as_percent_of_their_mean_size": 200.0}, "optB88-vdW against rev-vdW-DF2": {"on_each_member's_sign": {"agree": 2, "disagree": 0}, "on_each_pair's_order": {"agree": 0, "disagree": 0, "too_close_to_tell": 1}, "mean_difference": 0.045, "mean_absolute_difference_as_percent_of_the_mean_size": 4.6, "mean_absolute_difference_in_changes_between_members_as_percent_of_their_mean_size": 64.3}, "RPBE against rev-vdW-DF2": {"on_each_member's_sign": {"agree": 2, "disagree": 0}, "on_each_pair's_order": {"agree": 0, "disagree": 1}, "mean_difference": -0.285, "mean_absolute_difference_as_percent_of_the_mean_size": 33.5, "mean_absolute_difference_in_changes_between_members_as_percent_of_their_mean_size": 464.3}}}, {"quantity": "the barrier, as the rise from the reactants to the highest of them, the top and the products, in eV", "methods_and_checks": ["Plane-wave PAW DFT. rev-vdW-DF2 made the structures and vibrations, from starts that learned potentials proposed, and r²SCAN+rVV10, optB88-vdW and RPBE are single points on those structures. optB88-vdW is close kin to rev-vdW-DF2, so their agreement shows little, and RPBE has no dispersion, so it binds large fragments too weakly. A star marks what is adsorbed. Each fragment is alone in its cell on a clean face, where a film that grows is crowded and rough. Energies are electronic, with no zero-point energy unless they say so. Against 15 barriers of small molecules on Ru, Rh, Ir and NiAl, derived from measurements (three are those of functionals that match molecular beams, one of them RPBE), the mean absolute error was 0.41 eV (46% of the mean size) in rev-vdW-DF2, 0.50 (55%) in r²SCAN+rVV10, 0.35 (39%) in optB88-vdW and 0.16 (18%) in RPBE. On average rev-vdW-DF2 put the 7 from the gas 0.56 eV (77%) too low, the 5 splittings on the surface 0.29 eV (31%) too low and the 3 recombinations 0.28 eV (22%) too high. In rev-vdW-DF2, 29 differences between them of over 0.2 eV (0.87 on average) were 58% off, and 86% had the right sign. So rev-vdW-DF2 missed our pass mark (0.2 eV and 25%, with differences under 50% off and 85% right in sign). RPBE met it. Trends between faces are barely tested. No measured case had a halogen, a precursor or a large ligand, or was on Mo or a silicide. In all 26 whole reactions that were checked against tabulated enthalpies (of metal halides, carbonyls and RuO₄), all four methods put the way from the gaseous precursor to the film too far uphill, by a mean 1.6 to 1.9 eV a molecule (47% to 57% of the mean size). Their spread doesn't show this error, and how it's shared among the steps is unknown."], "members": [{"member": "Al₃Ti(110)", "note": "TiCpCl2* has a moment in r²SCAN+rVV10 that differs from rev-vdW-DF2's by over 2 μB, so that energy may include the slab's own magnetism. ", "rev-vdW-DF2": 0.5, "r²SCAN+rVV10": 0.22, "optB88-vdW": 0.37, "RPBE": 0.0}, {"member": "γ-TiAl(110)", "note": "On the lowest proposed path DFT found no saddle, and its start relaxed straight to the products. TiCpCl2* has a moment, but r²SCAN+rVV10 would make the whole slab a magnet. So that method ran without spin, and its energy includes rev-vdW-DF2's change with spin, of -0.02 eV. TiCpCl2* has a moment in RPBE that differs from rev-vdW-DF2's by over 2 μB, so that energy may include the slab's own magnetism. The top has a moment, but r²SCAN+rVV10 would make the whole slab a magnet. So that method ran without spin, and its energy includes rev-vdW-DF2's change with spin, of -0.18 eV. The top has a moment in RPBE that differs from rev-vdW-DF2's by over 2 μB, so that energy may include the slab's own magnetism. ", "optB88-vdW": 0.15, "RPBE": 0.18}]}]}